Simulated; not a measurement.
{"material": "amorphous In₁₃Se₈₇", "family": "selector and phase-change alloys", "design": {"base": "Se", "second": "In", "second_percent": 13, "third": null, "third_percent": 0, "fourth": null, "fourth_percent": 0}, "nominal_atomic_percent": {"In": 13.0, "Se": 87.0}, "method": "One cell of this glass, which learned potentials quenched from the melt and DFT then relaxed. One cell's values scatter about the glass's. The melts were cooled under a load, which was chosen to bring six trial glasses near their measured densities. So fast a quench leaves more disorder than a real glass has, and the composition may really crystallise or unmix. VASP then calculated the cells in r²SCAN+rVV10 at one k-point, without spin. A cell counts as relaxed if no force is over 0.15 eV/Å. A learned potential proposes how the ions follow a strain or a field, and directions in which it slides are pinned. That can leave one cell's modulus a fifth too high. The moduli are Voigt's averages, an upper bound. Neighbours are counted within 0.4 Å of the sum of their covalent radii but not across four-membered rings, and their means are over the atoms. The mean bond length averages each kind of bond's median. The formation energy is from the elements' crystals and molecules, whose runs had their own cutoff and k-meshes, with no correction. The electrons' responses are plain r²SCAN's. The spectrum is of independent electrons on a finer mesh, with the empty bands raised by HSE06's shift. Tauc's line is fitted where α is 100,000 to 400,000 per cm. The index is at 1550 nm, from that spectrum alone. The index leaves out the defects' absorption, below the Tauc gap or under 0.25 eV in r²SCAN. A nearly gapless cell's index can be a fifth from the others'.", "check_against_measurements": {"summary": "Against measurements on chalcogenide films and glasses, this method's mean error, and its root-mean-square error in a change, were: density 3% low and 4% (32 cases, and 1 with no value); Young's modulus 14% low and 20% (32 cases); index 7% high and 11% (18 cases); dielectric constant κ 4% high and 24% (8 cases, and 2 with no value); Tauc gap 22% low and 29% (27 cases). Over amorphous materials of all sorts, they were 1% high and 2% for 50 bond lengths, and 1% high and 13% for 53 coordination numbers. Between like materials the Tauc gap did no better than predicting no change. There were too few cases to judge dielectric constant κ. No formation energy or thermal conductivity was compared.", "properties": {"density": {"bar": "met", "least_change_taken_as_resolved": "10%"}, "Young's modulus": {"bar": "missed, with an error in a change of 20%, against a bar of 13% and 44% for predicting no change", "least_change_taken_as_resolved": "22%"}, "refractive index": {"bar": "missed, with an error in a change of 11%, against a bar of 3.5% and 22% for predicting no change", "least_change_taken_as_resolved": "13%"}, "mean bond length": {"bar": "missed, with an error in a change of 2.7% among films, against a bar of 2% and 22% for predicting no change", "least_change_taken_as_resolved": "4%"}, "mean coordination number": {"bar": "missed, with an error in a change of 13% (15% among films), against a bar of 10% and 69% for predicting no change", "least_change_taken_as_resolved": "17%"}}, "failed": {"Tauc gap, between like materials": "an error in a change of 29%, against a bar of 9% and 24% for predicting no change"}}, "atoms_in_the_cell": {"In": 14, "Se": 89}, "density_g_per_cm3": 4.665, "youngs_modulus_gpa": 14.836, "mean_coordination": 2.621, "mean_bond_length_angstrom": 2.534, "formation_energy_ev_per_atom": -0.103, "bulk_modulus_gpa": 12.709, "shear_modulus_gpa": 5.682, "failures": [], "structure_from_the_learned_potential": {"cubic_cell_side_angstrom": 14.529, "positions_angstrom": {"In": [[7.451, 9.192, 2.51], [2.508, 7.103, 5.784], [2.118, 0.459, 1.515], [3.05, 0.021, 5.117], [6.321, 7.989, 6.527], [8.579, 10.844, 6.601], [1.427, 3.981, 4.277], [7.234, 9.013, 10.035], [10.469, 8.156, 4.685], [5.121, 4.958, 8.137], [10.404, 7.211, 1.28], [1.863, 6.807, 2.114], [5.004, 11.589, 5.032], [13.688, 6.668, 4.389]], "Se": [[10.694, 10.248, 9.49], [7.236, 12.789, 14.307], [11.617, 2.361, 3.362], [14.187, 11.92, 13.754], [1.11, 8.575, 4.19], [12.374, 9.262, 6.398], [7.545, 3.338, 2.486], [8.525, 6.775, 3.034], [12.139, 10.743, 13.807], [10.268, 12.09, 8.104], [4.009, 7.405, 7.859], [10.571, 2.466, 13.044], [0.028, 1.859, 5.153], [8.948, 8.146, 6.902], [0.563, 5.464, 6.401], [14.44, 9.94, 9.7], [10.214, 5.98, 12.243], [4.079, 10.917, 13.703], [9.892, 0.997, 4.283], [11.427, 5.544, 5.38], [7.865, 6.608, 9.154], [10.577, 4.455, 3.452], [10.652, 1.25, 11.064], [4.647, 12.528, 2.581], [7.644, 12.916, 5.086], [9.147, 9.267, 0.139], [7.685, 13.894, 9.804], [9.375, 13.82, 11.424], [4.758, 13.564, 6.931], [1.625, 10.445, 11.188], [0.229, 7.587, 13.483], [12.879, 13.69, 3.075], [6.982, 12.076, 1.952], [12.898, 12.771, 10.588], [11.691, 5.893, 14.04], [2.185, 4.917, 10.778], [6.13, 11.345, 12.722], [3.479, 10.62, 9.715], [5.146, 7.855, 11.233], [6.576, 5.05, 1.008], [6.957, 1.901, 13.861], [12.949, 2.867, 7.569], [11.372, 11.053, 1.476], [0.268, 1.628, 0.058], [14.382, 5.014, 2.433], [6.96, 3.053, 8.394], [6.592, 1.419, 1.61], [11.016, 13.373, 1.645], [5.681, 14.285, 10.964], [4.63, 1.862, 4.253], [5.425, 9.081, 4.318], [3.142, 2.642, 2.571], [1.265, 0.755, 6.819], [2.73, 3.735, 8.47], [2.454, 11.995, 8.085], [12.079, 0.739, 7.779], [9.151, 10.257, 11.251], [6.238, 5.31, 5.703], [0.519, 3.569, 11.557], [13.031, 6.705, 10.479], [11.274, 3.863, 9.047], [2.588, 10.809, 6.109], [2.782, 12.837, 13.053], [3.582, 5.702, 3.862], [13.554, 10.792, 5.141], [6.309, 10.384, 7.991], [11.622, 6.102, 8.664], [5.023, 1.995, 10.695], [2.383, 6.821, 12.855], [3.316, 1.561, 8.997], [12.247, 12.847, 5.151], [3.889, 0.023, 14.19], [6.758, 0.201, 6.344], [13.554, 13.869, 12.631], [1.804, 1.96, 12.827], [6.126, 5.78, 10.67], [12.268, 8.289, 2.72], [13.928, 13.882, 8.859], [1.036, 8.882, 0.696], [5.698, 8.427, 0.613], [1.828, 13.179, 3.305], [9.311, 10.489, 3.986], [0.327, 7.647, 9.394], [5.372, 3.683, 14.074], [2.867, 5.353, 0.06], [7.461, 7.875, 13.703], [8.118, 4.053, 6.541], [9.681, 1.563, 6.48], [8.904, 4.077, 12.787]]}}, "structure_relaxed_by_dft": {"cubic_cell_side_angstrom": 14.54, "positions_angstrom": {"In": [[7.514, 9.102, 2.632], [2.792, 7.213, 5.643], [2.097, 0.469, 1.442], [3.122, 14.417, 4.886], [6.486, 7.864, 6.747], [8.765, 10.684, 6.756], [1.622, 4.124, 4.223], [7.209, 9.059, 10.175], [10.461, 7.998, 4.615], [5.039, 4.838, 8.259], [10.433, 7.183, 1.225], [2.199, 6.906, 2.028], [5.14, 11.438, 5.021], [13.883, 7.024, 4.468]], "Se": [[10.793, 10.08, 9.738], [7.298, 12.74, 14.416], [11.464, 2.242, 3.599], [14.205, 11.825, 13.794], [1.481, 8.821, 4.047], [12.628, 8.939, 6.275], [7.306, 3.465, 2.161], [8.558, 6.651, 3.006], [12.042, 10.872, 13.786], [10.526, 11.878, 8.244], [4.105, 7.374, 7.873], [10.507, 2.533, 13.051], [0.136, 2.046, 5.123], [9.114, 7.987, 6.988], [0.801, 5.648, 6.329], [14.443, 9.963, 9.641], [10.002, 6.067, 12.21], [4.154, 10.895, 13.607], [9.261, 1.668, 4.255], [11.662, 5.553, 5.197], [7.758, 6.576, 9.395], [11.285, 4.507, 3.115], [10.607, 1.247, 11.11], [4.609, 12.386, 2.599], [7.667, 12.735, 5.23], [9.051, 9.268, 0.216], [7.71, 13.869, 9.755], [9.311, 13.856, 11.507], [4.623, 13.387, 6.895], [1.603, 10.428, 11.15], [0.187, 7.704, 13.667], [12.52, 13.721, 3.301], [6.989, 11.959, 2.031], [12.934, 12.934, 10.663], [11.654, 5.976, 13.861], [2.09, 4.935, 10.767], [6.302, 11.289, 12.77], [3.473, 10.647, 9.661], [5.076, 8.014, 11.405], [6.183, 4.955, 0.662], [6.946, 1.794, 13.636], [12.846, 2.975, 7.596], [11.258, 11.106, 1.452], [0.209, 1.824, 0.159], [0.096, 5.353, 2.44], [6.695, 2.904, 9.353], [6.545, 1.378, 1.405], [10.689, 13.388, 1.843], [5.636, 14.058, 10.703], [4.707, 1.802, 4.162], [5.532, 8.906, 4.475], [3.216, 2.64, 2.489], [1.333, 0.717, 6.64], [2.599, 3.688, 8.385], [2.357, 11.922, 8.035], [12.275, 0.752, 7.777], [9.158, 10.225, 11.412], [6.466, 4.991, 5.991], [0.338, 3.66, 11.531], [13.093, 6.772, 10.527], [11.243, 3.938, 9.171], [2.503, 10.739, 6.04], [2.876, 12.814, 12.922], [3.883, 5.725, 3.781], [13.594, 10.833, 5.262], [6.43, 10.356, 8.045], [11.586, 6.18, 8.778], [4.942, 1.907, 10.507], [2.214, 6.833, 12.727], [3.214, 1.446, 8.59], [12.097, 12.697, 5.366], [3.87, 0.034, 14.106], [6.587, 0.055, 6.298], [13.82, 13.853, 12.685], [1.574, 2.028, 12.786], [5.902, 5.854, 10.809], [12.271, 8.366, 2.623], [14.002, 14.124, 8.964], [1.391, 9.042, 0.602], [5.606, 8.386, 0.791], [1.695, 13.138, 3.158], [9.358, 10.434, 4.095], [0.317, 7.68, 9.308], [5.25, 3.421, 13.646], [2.918, 5.374, 14.404], [7.3, 7.887, 13.841], [8.59, 4.414, 6.92], [9.025, 2.141, 6.533], [8.786, 4.107, 12.819]]}}, "run_times": ["melt and quench on a learned NEP in LAMMPS, and an anneal on PET-MAD-S 1.6, 6 runs (97 to 104 atoms): 755 to 1,123 s each on 4 vCPUs (AMD EPYC).", "r²SCAN+rVV10 relaxation in VASP, 6 runs (97 to 104 atoms): 704 to 2,275 s each on 16 vCPUs (AMD EPYC).", "r²SCAN response to a field in VASP, 2 runs (104 atoms): 1,308 to 2,778 s each on 16 vCPUs (Intel Xeon).", "r²SCAN+rVV10 force constants in VASP, 2 runs (104 atoms): 449 to 860 s each on 16 vCPUs (AMD EPYC, Intel Xeon).", "r²SCAN+rVV10 elastic constants in VASP, 6 runs (97 to 104 atoms): 731 to 2,009 s each on 16 vCPUs (AMD EPYC, Intel Xeon).", "HSE06 levels in VASP, 4 runs (97 to 104 atoms): 174 to 334 s each on 16 vCPUs (AMD EPYC, Intel Xeon).", "r²SCAN optical spectrum in VASP, 4 runs (97 to 104 atoms): 519 to 743 s each on 16 vCPUs (AMD EPYC).", "r²SCAN response to a field in VASP, with no result, 2 runs: 59 to 63 s each on 16 vCPUs (AMD EPYC, Intel Xeon)."]}